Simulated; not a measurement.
{"formula": "RbHg5Br11", "space_group": "C2/m", "property": "electric field gradients and quadrupole couplings", "method": {"name": "r²SCAN+rVV10", "program": "dft", "known_error": "These runs use's own PAW data, which differ from the ground state's."}, "notes": ["The gradients are for atoms at rest. Vzz is the tensor's principal value of largest size. A coupling is the size of eQVzz/h, for the isotope's tabulated quadrupole moment Q (Stone, IAEA, INDC(NDS)-0833, 2021). A site's number counts its element's sites in the structure's order.", "Spin–orbit coupling is left out, which can move the gradients at and beside Hg. In our tests it moved some heavy elements' by next to nothing, and Bi's in Bi₂Se₃ by over half.", "The remaining notes are on the crystal's structure and ground state.", "The gap of a halide in r²SCAN+rVV10 is typically 25 to 35% too narrow, by our tests."], "values": {"sites": {"Rb": {"Vzz_1e21_V_per_m2": -3.35, "asymmetry": 0.57, "isotope": "87Rb", "quadrupole_coupling_size_MHz": 10.8, "highest_NQR_line_MHz": 5.7}, "Hg1": {"Vzz_1e21_V_per_m2": -51.4, "asymmetry": 0.24, "Vzz_axis": "towards a neighbouring Br", "isotope": "201Hg", "quadrupole_coupling_size_MHz": 481, "highest_NQR_line_MHz": 243}, "Hg2": {"Vzz_1e21_V_per_m2": -49.1, "asymmetry": 0.16, "Vzz_axis": "towards a neighbouring Br", "isotope": "201Hg", "quadrupole_coupling_size_MHz": 460, "highest_NQR_line_MHz": 231}, "Br1": {"Vzz_1e21_V_per_m2": -10.9, "asymmetry": 0.21, "isotope": "79Br", "quadrupole_coupling_size_MHz": 81.0, "highest_NQR_line_MHz": 40.8}, "Br2": {"Vzz_1e21_V_per_m2": 48.1, "asymmetry": 0.08, "isotope": "79Br", "quadrupole_coupling_size_MHz": 359, "highest_NQR_line_MHz": 180}, "Br3": {"Vzz_1e21_V_per_m2": 44.6, "asymmetry": 0.25, "isotope": "79Br", "quadrupole_coupling_size_MHz": 333, "highest_NQR_line_MHz": 168}, "Br4": {"Vzz_1e21_V_per_m2": 47.2, "asymmetry": 0.14, "isotope": "79Br", "quadrupole_coupling_size_MHz": 353, "highest_NQR_line_MHz": 177}}}, "structure": {"cell": {"a": 12.069, "b": 14.843, "c": 6.799, "beta": 118.24}, "sites": [["Rb", "2a", 0, 0, 0], ["Hg", "2b", 0, 0.5, 0], ["Hg", "8j", 0.1855, 0.1668, 0.6836], ["Br", "2c", 0, 0, 0.5], ["Br", "4i", 0.3526, 0, 0.5971], ["Br", "8j", 0.0757, 0.2214, 0.2935], ["Br", "8j", 0.2037, 0.3768, 0.9198]], "relaxed_in": "r²SCAN+rVV10", "starting_structure": "a calculated one from the Alexandria database"}, "ground_state": {"method": "r²SCAN+rVV10", "program": "dft", "energy_above_hull_meV_per_atom": 1, "magnetic_order": "none"}, "notes_on_the_results": {"notes": ["We haven't compared a gradient at Hg1 and Hg2 with measurement, so the known error doesn't cover it."]}, "run_times": {"this_property": ["r²SCAN+rVV10 single point with electric field gradients (17 atoms, 72 k-points): 19 s on 4 vCPUs (Intel Xeon)."]}}